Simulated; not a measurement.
{"formula": "K2PmYO4", "space_group": "P2/m", "property": "effective masses", "method": {"name": "r²SCAN without spin–orbit coupling or phonons, as the bare bands' conductivity masses, averaged over each edge's carriers at 300 K", "program": "Our DFT code and BoltzTraP2 26.3.1", "known_error": "We have no test with 4f electrons in the core, and in our tests against HSE06 with spin–orbit coupling, r²SCAN's mean masses were 8% off for the electrons of 12 semiconductors and 13% off for the holes of nine, which were mostly too light."}, "notes": ["A carrier's mass is the harmonic mean over directions.", "The distance to the next band is the least at one k-point, among the states within 0.1 eV of the edge.", "Real 4f levels, which are left out, can lie within the gap, and then take the place of a band edge.", "Coordinates of k are in the reciprocal axes of the conventional cell.", "The remaining notes are on the crystal's structure and ground state.", "Pm is calculated as trivalent, with its 4f electrons held in the core, so their moment and levels are left out. Its PAW file is pslibrary's, regenerated with an added f projector that was set by agreement with VASP.", "The gap in r²SCAN is usually too narrow, but the 4f levels that are left out, above all Pr's and Tb's, can really lie inside a wide gap, and make the real one narrower still."], "values": {"electron_mass_mₑ": 0.73, "electron_masses_by_direction_mₑ": {"at 17° from c": 0.64, "at 17° from the normal to the bc plane": 0.78, "along b": 0.79}, "electron_density_of_states_mass_mₑ": 0.87, "effective_density_of_conduction_states_at_300_K_per_cm3": 2e+19, "conduction_bottom_at": "zone-boundary point k = (0.5, 0.5, −0.5)", "distance_to_the_next_conduction_band_eV": 0.08, "hole_mass_mₑ": 2.6, "hole_masses_by_direction_mₑ": {"at 5° from a": 1.8, "along b": 2.2, "at 5° from the normal to the ab plane": 6.9}, "hole_density_of_states_mass_mₑ": 5.4, "effective_density_of_valence_states_at_300_K_per_cm3": 3.1e+20, "valence_top_at": "Γ", "distance_to_the_next_valence_band_eV": 0.0}, "structure": {"cell": {"a": 6.106, "b": 3.523, "c": 6.54, "beta": 108.12}, "sites": [["K", "1a", 0, 0, 0], ["K", "1e", 0.5, 0.5, 0], ["Pm", "1f", 0, 0.5, 0.5], ["Y", "1g", 0.5, 0, 0.5], ["O", "2m", 0.238, 0, 0.6901], ["O", "2n", 0.2779, 0.5, 0.3121]], "relaxed_in": "r²SCAN", "starting_structure": "a calculated one from the Alexandria database"}, "ground_state": {"method": "r²SCAN", "program": "our DFT code", "energy_above_hull_meV_per_atom": 7, "magnetic_order_without_4f_moments": "none"}, "notes_on_the_results": {"notes": ["Two bands meet at the valence top, to within 5 meV."]}, "run_times": {"this_property": ["Our DFT code, r²SCAN single point with band energies (8 atoms, 72 k-points, bands at 113 k-points): 14 s on 4 vCPUs (Intel Xeon).", "Our DFT code, r²SCAN single point with band energies, 4 runs (8 atoms, 72 k-points): from 6 s (bands at 256 k-points) to 10 s (bands at 320 k-points) on 16 vCPUs (Intel Xeon), summing to 32 s.", "BoltzTraP2, band interpolation and Boltzmann transport (8 atoms, 7 bands, 632 irreducible k-points): 12 s on 4 vCPUs (AMD EPYC).", "Together these used 10 vCPU-minutes."]}}